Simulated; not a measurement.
{"formula": "K3Sc(BO3)2", "space_group": "P-3m1", "property": "band gap", "method": {"name": "HSE06, without phonons or spin–orbit coupling, but for the values that name the coupling", "program": "dft", "known_error": "In our tests on crystals other than halides to which it gave 4 to 6 eV, HSE06 missed 14 measured band gaps by 0.4 eV on average, nearly always too narrow, and 28 edges of absorption by as much, either way."}, "structure": {"cell": {"a": 5.372, "c": 6.667}, "sites": [["K", "1a", 0, 0, 0], ["K", "2d", "1/3", "2/3", 0.2574], ["Sc", "1b", 0, 0, 0.5], ["B", "2d", "1/3", "2/3", 0.6889], ["O", "6i", 0.1846, 0.8154, 0.6891]], "relaxed_in": "r²SCAN", "starting_structure": "a calculated one from the Alexandria database"}, "values": {"band_gap_eV": 4.51, "gap_type": "direct", "valence_top_at": "Γ", "conduction_bottom_at": "Γ", "least_direct_gap_eV": 4.51, "band_gap_with_spin_orbit_eV": 4.51}, "ground_state": {"method": "r²SCAN", "program": "dft", "energy_above_hull_meV_per_atom": 0, "band_gap_eV": 3.38, "magnetic_order": "none"}, "notes_on_the_results": {"notes": ["Spin–orbit coupling doesn't change the gap in r²SCAN on this structure, and so is taken not to change HSE06's."]}, "run_times": {"this_property": ["HSE06 single point with band energies (12 atoms, 36 k-points, bands at 1 k-point): 12 s on 16 vCPUs (Intel Xeon).", "r²SCAN+SOC single point with band energies (12 atoms, 72 k-points, with a search for the band edges over many further k-points): 4 s on 16 vCPUs (AMD EPYC).", "Together these used 4.3 vCPU-minutes.", "Of these, the runs added for a study of the band edges with spin–orbit coupling (methods run: r²SCAN+SOC) used 64 vCPU-seconds.", "A calculation may also rest on runs that weren't added for it."]}}